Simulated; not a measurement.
{"property": "capture of carriers at a defect's level", "host": "zinc-blende GaAs", "formula": "GaAs", "space_group": "F-43m", "defect": "B on a site of Ga next to a vacancy of Ga", "symbol": "B_Ga–v_Ga", "level": "(-2/-3)", "series": ["Capture at the levels of B_Ga–v_Ga in zinc-blende GaAs", "Capture at the (-2/-3) level of B_Ga in zinc-blende GaAs, alone and with a neighbouring defect", "Capture at the (-2/-3) level of v_Ga in zinc-blende GaAs, alone and with a neighbouring defect"], "method": "Every value is calculated by DFT, and not measured, in our plane-wave PAW DFT code. Each is under its method's name: the screened hybrid HSE06; DD-r²SCAN, which is r²SCAN with a share of 1/ε∞ = 0.086 of unscreened exact exchange; the middle-range hybrid HISS; or plain r²SCAN, whose gap is too narrow. The cell has 216 sites, on r²SCAN's lattice, with one mean-value k-point and smooth cutoffs centred on 300 eV (HSE06 and HISS) and 360 eV (DD-r²SCAN and r²SCAN). The defect's runs and the band edges take large frozen cores for As. Each charge's start came from a search of many sites, shapes and spins in r²SCAN and HSE06, on an earlier build. HSE06 relaxed those starts. To find two states that a downhill path joins, one charge's structure is then given the other charge and relaxed. Each method relaxed both states at those spins, and followed each along the line through the minima, with closed shells kept unpolarised. Lower electronic states were searched for at both minima's structures, and not at the other points. The points take a looser SCF tolerance than the default, which moved a test's energy by under 0.2 meV. Where the carrier leaves its orbital on the defect, the difference of the two curves is extended as a straight line. Levels have Kumagai and Oba's correction (Phys. Rev. B 89, 195205), and count from that method's own band edges. The ions beyond the cell are added, as a second vibration that a point charge displaces, to the relaxation energies, Huang–Rhys factors, light, barriers and cross-sections. Cross-sections follow Alkauskas, Yan and Van de Walle (Phys. Rev. B 90, 075202), on each method's anharmonic curves. All take HSE06's electron–phonon coupling with the bands within 26 meV of the edge, uncorrected for the cell's charge, and a point charge's Sommerfeld factor at HSE06's harmonic mean mass. That analysis is by our own code. There is no spin–orbit coupling, dispersion term, vibrational entropy or narrowing of the gap by vibrations.", "lab_check": {"result": "This kind missed most of the marks that were set before it was compared with measurements. Only its levels passed. The figures are HSE06's, mostly for Si, Ge and GaN, and no gate oxide or silicon nitride was checked.", "levels": "Passed in HSE06 and DD-r²SCAN, and missed in the other two. 55 of 57 were found, and missed by 0.13 eV on average (10% of the gap), and by up to 0.67. DD-r²SCAN's missed by 0.13, HISS's by 0.18 and r²SCAN's by 0.28. Differences within a host missed by 0.14 eV, which is 90% of their mean size, though those over 0.2 eV had the right sign in 93% of pairs. The only three in oxides (Ga₂O₃ and ZnO) were all about 0.4 eV too shallow (34 to 71% of their depth). HSE06's gaps of GaN and AlN are 8% too narrow, and the other hybrids' 5 to 16% too wide. Oxides' gaps may be further off.", "relaxation_energies": "Missed. 20 were too large by 0.17 eV on average (53% of the measured mean), as an offset and not a factor, and the other hybrids' were larger still. In GaN about 0.07 eV of that comes from how the measured ones are defined. Changes within a host were good to 28%, and those over 0.1 eV had the right sign in 96% of pairs. Ten phonon energies were 37% too low, largely as they leave out the ions beyond the cell.", "light": "Missed. All 16 energies were too low, by 0.45 eV on average (17%; DD-r²SCAN's missed by 12% and HISS's by 11%) and by up to 1.3 in ZnO, though changes over 0.2 eV within a host all had the right sign. Ten widths in GaN were within 11% on average, but their order was unreliable.", "cross_sections": "Missed badly. 30 of 44 got a value. The 16 that release under three times their relaxation energy were off by a median factor of 10, and by up to 10⁵. The other 14 were off by a median factor of about 6,000, and by up to 10¹⁰ or more, nearly all too low, as were all 7 at attractive centres.", "barriers": "Missed. The cross-sections' own had a value for only 11, which missed by 0.02 eV on average, or as much as their size. Of the 16 classical barriers on the curves, 8 were under 0.1 eV, and the rest were 0.12 to 2.3 eV. So a high barrier or a small cross-section here doesn't show that the real capture is slow."}, "known_error": "A random sample, of 69 levels of 25 defects, was repeated in HSE06 in a cell about twice as large, at one k-point. In gaps over 2 eV the levels moved by 0.3% of the gap on average, the relaxation energies by 1.5% of their mean and the barriers by 5% of theirs. In narrower gaps those were 1.3%, 7% and 27%, the last mostly in a few cases. Cross-sections typically moved under twofold, but at worst by over 10⁵ (in Ge). By the later, fuller set of those repeats, about one in nine distances between the minima, and one in seven Huang–Rhys factors, moved by 10% or more. Searching 26 crossings in all coordinates changed their barriers by about 20% of their mean, and lowered 5 by over 0.1 eV. In a small cell, VASP's HSE06 repeated 172 sums of the two relaxation energies to 0.3% of their mean in the wider gaps, and to 0.5% in the narrower. In one more it ended in another electronic state, and was 55% higher. A barrier that rests on an extended curve is rough. Searching 61 defects again, with three times the random moves, found a lower state at 7 of their 183 stable charges (4%).", "definitions": "Q is the mass-weighted distance along the straight line from the higher charge's minimum (x = 0) to the lower's (x = 1). A charge's relaxation energy is its energy at the other's structure above its own minimum. Its phonon energy is from the cell's curvature along Q about that minimum, and its Huang–Rhys factor counts the phonons in its relaxation. A barrier on the curves is the least classical energy at which the two states meet, with the carrier at its band's edge. Tunnelling or a crossing off the line can make a real activation energy far lower, and a repulsive centre's field adds to it. Marcus's is (released − λ)²/4λ, for the mean relaxation energy λ, where the two are within twofold. A capture is inverted if it releases more than the final charge's relaxation energy. Light's energies are vertical ones, between the level and that band's edge. They're given where they lie in the gap and both charges keep the carrier on the defect, and don't show that it glows. A width is at half height, for a Gaussian. It takes one vibration along the line for all those in the cell, and so is narrower than they would give wherever soft and stiff ones both take part. A cross-section is for direct capture by many phonons alone, into one final structure, and is the coefficient over √(3kT/m), with the density-of-states mass. It leaves out capture through excited or hydrogen-like states, other vibrations, Auger capture and light, so a real one can be far larger. The carrier is taken to be in its band, though many oxides trap holes by themselves. A host's atom between the sites, with an empty site beside it, has sometimes just swung aside by about 1 Å, with its bonds whole. A small v is a vacancy.", "notes_with_values_in_HSE06_unless_they_name_another_method": ["Some of these results are doubtful; see the notes after them."], "band_gap_eV": {"HSE06": 1.35, "DD-r²SCAN": 1.35, "HISS": 1.72, "r²SCAN": 0.96}, "level_above_valence_band_eV": {"HSE06": 0.75, "DD-r²SCAN": 0.78, "HISS": 0.96, "r²SCAN": 0.6}, "distance_between_the_minima_u½Å": {"HSE06": 2.94, "DD-r²SCAN": 2.87, "HISS": 3.67, "r²SCAN": 2.08}, "longest_move_of_an_atom_Å": {"HSE06": 0.19, "DD-r²SCAN": 0.2, "HISS": 0.29, "r²SCAN": 0.11}, "part_of_each_relaxation_energy_from_ions_beyond_the_cell_eV": 0.01, "states": [{"charge": -2, "net_spin_μB": 1, "structure_in_HSE06": "One B lies on a 4-fold site of Ga, with 4 As at 2.12 to 2.18 Å. A 4-fold site of Ga is empty, 4.03 Å from the B.", "relaxation_energy_eV": {"HSE06": 0.13, "DD-r²SCAN": 0.12, "HISS": 0.21, "r²SCAN": 0.09}, "phonon_energy_meV": {"HSE06": 11, "DD-r²SCAN": 11, "HISS": 12, "r²SCAN": 12}, "Huang_Rhys_factor": {"HSE06": 10.0, "DD-r²SCAN": 9.8, "HISS": 16.0, "r²SCAN": 6.4}}, {"charge": -3, "net_spin_μB": 0, "structure_in_HSE06": "One B lies on a 4-fold site of Ga, with 4 As at 2.12 to 2.18 Å. A 4-fold site of Ga is empty, 4.03 Å from the B.", "relaxation_energy_eV": {"HSE06": 0.21, "DD-r²SCAN": 0.21, "HISS": 0.33, "r²SCAN": 0.12}, "phonon_energy_meV": {"HSE06": 14, "DD-r²SCAN": 14, "HISS": 14, "r²SCAN": 14}, "Huang_Rhys_factor": {"HSE06": 15.0, "DD-r²SCAN": 14.0, "HISS": 23.0, "r²SCAN": 7.7}}], "electron_capture": {"reaction": "B_Ga–v_Ga(-2) + e⁻ → B_Ga–v_Ga(-3)", "centre": "repulsive", "energy_released_eV": {"HSE06": 0.6, "DD-r²SCAN": 0.57, "HISS": 0.76, "r²SCAN": 0.36}, "barrier_on_the_curves_eV": {"HSE06": 0.12, "DD-r²SCAN": 0.1, "HISS": 0.12, "r²SCAN": 0.08}, "Marcus's_barrier_eV": {"HSE06": 0.27, "DD-r²SCAN": 0.25, "HISS": 0.22, "r²SCAN": 0.16}, "emitted_light_eV": {"HSE06": 0.39, "DD-r²SCAN": 0.36, "HISS": 0.43, "r²SCAN": 0.24}, "its_width_at_0_K_eV": {"HSE06": 0.14, "DD-r²SCAN": 0.15, "HISS": 0.17, "r²SCAN": 0.11}, "absorbed_light_that_frees_the_carrier_eV": {"HSE06": 0.72, "DD-r²SCAN": 0.69, "HISS": 0.97, "r²SCAN": 0.44}, "direct_multiphonon_cross_section_at_300_K_cm²": {"HSE06": 3.5e-19, "DD-r²SCAN": 6e-19, "HISS": 4e-19, "r²SCAN": 1.1e-18}, "its_range_among_the_hybrids_in_decades": 0.2, "in_HSE06": {"coupling_eV_per_u½Å": 0.0022, "coupling_taken_at": "B_Ga–v_Ga(-3)", "Sommerfeld_factor_at_300_K": 0.064, "coefficient_at_300_K_cm³_per_s": 1.7e-11, "cross_section_cm²": {"150 K": 8.9e-21, "450 K": 1.5e-18}, "its_activation_energy_near_300_K_eV": 0.11}}, "hole_capture": {"reaction": "B_Ga–v_Ga(-3) + h⁺ → B_Ga–v_Ga(-2)", "centre": "attractive", "energy_released_eV": {"HSE06": 0.75, "DD-r²SCAN": 0.78, "HISS": 0.96, "r²SCAN": 0.6}, "barrier_rests_on_an_extended_curve_in": "HSE06, HISS and r²SCAN", "barrier_on_the_curves_eV": {"HSE06": 1.34, "DD-r²SCAN": "not found, as the level stops moving", "HISS": "0.8 to 1.5, by where the extension begins", "r²SCAN": 1.01}, "Marcus's_barrier_eV": {"HSE06": 0.51, "DD-r²SCAN": 0.58, "HISS": 0.43, "r²SCAN": 0.61}, "emitted_light_eV": {"HSE06": 0.62, "DD-r²SCAN": 0.66, "HISS": 0.74, "r²SCAN": 0.52}, "its_width_at_0_K_eV": {"HSE06": 0.08, "DD-r²SCAN": 0.08, "HISS": 0.09, "r²SCAN": 0.08}, "absorbed_light_that_frees_the_carrier_eV": {"HSE06": 0.96, "DD-r²SCAN": 0.99, "HISS": 1.29, "r²SCAN": 0.72}, "doubts_on_the_cross_section": "In HSE06 the capture releases over three times its relaxation energy, where one vibration gives far too little, and other routes usually take over. An attractive centre often captures much faster through its hydrogen-like states.", "direct_multiphonon_cross_section_at_300_K_cm²": {"HSE06": "under 1e-24", "r²SCAN": 1.9e-22}, "in_HSE06": {"coupling_eV_per_u½Å": 0.024, "coupling_taken_at": "B_Ga–v_Ga(-2)", "Sommerfeld_factor_at_300_K": 13.0}}, "agreement_between_methods": {"the_level_lies": {"in the gap's upper half": "HSE06, DD-r²SCAN, HISS and r²SCAN"}, "the_lower_barrier_on_the_curves_is": {"the electron's": "HSE06 and r²SCAN"}, "the_electron's_capture_is": {"inverted": "HSE06, DD-r²SCAN, HISS and r²SCAN"}, "the_hole's_capture_is": {"inverted": "HSE06, DD-r²SCAN, HISS and r²SCAN"}, "range_of_λ_among_the_hybrids_as_percent_of_its_mean": 54}, "atoms_in_HSE06": {"orbital_that_takes_the_carrier": "By Löwdin's projections at x = 0.5 and one k-point, which can make like atoms differ, it has 34% on As7 (mostly p), 9% on As2 (mostly p) and 6% on As4 (mostly p), and 15% on the half of the atoms that is furthest from the defect.", "bonds_and_near_distances_that_change_most_Å_from_-2_to_-3": ["As1–As7 3.642 → 3.481", "As4–As7 3.622 → 3.505", "As2–As7 3.723 → 3.611", "Ga1–As5 2.494 → 2.530", "Ga2–As7 2.459 → 2.425", "Ga2–As11 2.455 → 2.485", "Ga2–As8 2.456 → 2.486", "Ga3–As9 2.456 → 2.484", "Ga3–As10 2.457 → 2.485"], "shortest_distances_between_a_vacancy's_neighbours_Å": ["As–As 3.49 → 3.48 (4.01 in the perfect crystal)", "As–As 3.64 → 3.48 (4.01 in the perfect crystal)", "As–As 3.62 → 3.50 (4.01 in the perfect crystal)", "As–As 3.60 → 3.58 (4.01 in the perfect crystal)", "As–As 3.72 → 3.61 (4.01 in the perfect crystal)", "As–As 3.94 → 3.93 (4.01 in the perfect crystal)"], "columns": "atom | place at x = 0, in Å from the defect's middle | move to x = 1, in Å | moments at x = 0 and 1, in μB | Bader charges likewise", "nearest_atoms": ["B1 | 0.02 -1.43 -1.42 | 0.01 0.01 0.00 | 0.00 0.00 | 0.21 0.21", "As1 | -1.25 2.66 0.21 | 0.02 0.01 0.00 | 0.01 0.00 | -0.63 -0.61", "As2 | 1.02 -0.12 -0.08 | 0.01 0.03 -0.02 | 0.06 0.00 | -0.46 -0.45", "As3 | 1.23 -2.68 -2.68 | 0.00 0.00 0.00 | 0.00 0.00 | -0.65 -0.65", "As4 | 1.19 2.65 2.71 | 0.03 0.03 -0.04 | 0.06 0.00 | -0.64 -0.63", "As5 | -1.26 -2.67 -0.18 | -0.01 0.03 0.02 | 0.00 0.00 | -0.65 -0.66", "As6 | -1.27 -0.17 -2.64 | 0.00 0.00 0.00 | 0.00 0.00 | -0.66 -0.66", "As7 | -1.35 0.08 2.78 | 0.10 0.13 -0.11 | 0.44 0.00 | -0.56 -0.62", "Ga1 | -2.73 -1.34 1.33 | 0.03 0.04 0.11 | 0.03 0.00 | 0.79 0.76", "Ga2 | -2.80 1.45 4.21 | 0.03 -0.12 -0.03 | 0.03 0.00 | 0.79 0.76", "Ga3 | -0.01 -1.37 4.22 | -0.11 0.05 -0.05 | 0.02 0.00 | 0.79 0.77", "As8 | -4.25 2.87 2.81 | 0.02 -0.03 0.02 | 0.00 0.00 | -0.82 -0.83", "As9 | 1.41 -2.81 2.82 | -0.03 0.03 0.01 | 0.00 0.00 | -0.82 -0.83", "As10 | 1.41 0.03 5.66 | -0.03 -0.01 -0.03 | 0.00 0.00 | -0.82 -0.83", "As11 | -1.42 2.87 5.66 | -0.02 -0.03 -0.03 | 0.00 0.00 | -0.82 -0.83"]}, "curves_in_HSE06": {"columns": "x | Q in u½Å | the cell's energy in eV above its own minimum, of B_Ga–v_Ga(-2) | of B_Ga–v_Ga(-3). Brackets mark a point that the curve leaves out, as one charge's electrons are changing their state there or before it, and a dash one that wasn't obtained.", "points": ["-3.99 | -11.74 | 2.588 | –", "-2.94 | -8.65 | 1.395 | (2.661)", "-1.99 | -5.84 | 0.617 | (1.644)", "-1.06 | -3.12 | 0.166 | 0.814", "0.00 | 0.00 | 0.000 | 0.194", "0.25 | 0.73 | 0.008 | 0.109", "0.50 | 1.47 | 0.030 | 0.048", "0.75 | 2.20 | 0.066 | 0.012", "1.00 | 2.94 | 0.113 | 0.000", "1.85 | 5.44 | (0.355) | 0.138", "2.78 | 8.16 | (0.843) | 0.594", "3.74 | 11.01 | – | 1.384", "4.82 | 14.16 | – | 2.561"]}, "host_crystal": {"primitive_cell_Å": ["2.8340 -2.8341 0.0000", "-2.8340 0.0000 -2.8340", "2.8340 2.8341 0.0000"], "supercell_matrix": [[3, 6, 3], [3, 0, 3], [3, 0, -3]], "nearest_image_Å": 17, "means_over_directions_in_r²SCAN": {"optical_permittivity": 11.67, "static_permittivity": 13.6, "mean_longitudinal_optical_phonon_meV": 36}, "masses_of_one_band_and_valley_in_HSE06": {"electron": {"density_of_states": 0.061, "harmonic_mean": 0.061}, "hole": {"density_of_states": 0.58, "harmonic_mean": 0.13}}}, "notes_on_the_results": {"notes_with_values_in_HSE06_unless_they_name_another_method": ["This B_Ga–v_Ga(-2) lies 0.03 eV above the lowest that was found at that charge, though at one k-point that may only reflect how it's turned. The level between the two charges' lowest states is at 0.79 eV from the valence band's edge.", "In DD-r²SCAN the level stops moving along the line before it reaches the valence band. An excited state, which an extended curve may follow, or other motions could still take it there, so this doesn't show that holes are captured slowly.", "In DD-r²SCAN the carrier moves to other atoms on the way to the valence band, and the curves follow it. Its first orbital might still reach the band.", "In this host bonds that should be equal can come out slightly unequal. "]}, "run_times": ["HSE06 relaxation and search for lower electronic states in our DFT code, 3 runs (215 atoms): 24 to 40 s each on one H100.", "HSE06 in our DFT code: both charges' relaxations, the points of both curves, and the searches for lower electronic states (215 atoms): 250 s on one H100.", "HSE06 relaxation of the perfect supercell, and band edges in the primitive cell, in our DFT code (216 atoms): 13 s on one H200.", "HSE06 electron–phonon couplings with the band edges in our DFT code (215 atoms): 183 s on one H100.", "DD-r²SCAN in our DFT code: both charges' relaxations, the points of both curves, and the searches for lower electronic states (215 atoms): 313 s on one H100.", "DD-r²SCAN relaxation of the perfect supercell, and band edges in the primitive cell, in our DFT code (216 atoms): 17 s on one H100.", "HISS in our DFT code: both charges' relaxations, the points of both curves, and the searches for lower electronic states (215 atoms): 265 s on one H100.", "HISS relaxation of the perfect supercell, and band edges in the primitive cell, in our DFT code (216 atoms): 24 s on one H100.", "r²SCAN in our DFT code: both charges' relaxations, the points of both curves, and the searches for lower electronic states (215 atoms): 2,009 s on 32 vCPUs (AMD EPYC 9755).", "r²SCAN relaxation of the perfect supercell, and band edges in the primitive cell, in our DFT code (216 atoms): 34 s on 32 vCPUs (AMD EPYC)."]}